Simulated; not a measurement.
{"formula": "CdGaON", "space_group": "Pca2_1", "property": "quasiparticle band gap", "method": {"name": "G₀W₀ from r²SCAN, without phonons or spin–orbit coupling, but for the values that name the coupling", "program": "dft", "known_error": "In our tests on 25 oxides such as SnO₂, CaO and LaAlO₃, G₀W₀ from r²SCAN missed 12 measured band gaps by 0.4 eV on average, either way, and lay 0.3 above 13 edges of absorption."}, "notes": ["For the gap with spin–orbit coupling, each band edge is moved as the coupling moves it in r²SCAN.", "Excitons absorb light below this gap: by some tens of meV in a covalent semiconductor, by up to several tenths of an eV in an oxide, and by 1 to 4 eV where molecular ions or separate groups, such as NO₂⁻ or VO₄³⁻, hold them.", "The DFT code gives the quasiparticle levels, and our own scripts extrapolate them in plane waves and k-points and interpolate them onto a denser mesh of k-points."], "values": {"band_gap_eV": 1.8, "gap_type": "direct", "valence_top_at": "Γ", "conduction_bottom_at": "Γ", "least_direct_gap_eV": 1.8, "numerical_error_eV": 0.07, "quasiparticle_weight_at_valence_top": 0.75, "quasiparticle_weight_at_conduction_bottom": 0.8, "gap_between_the_same_states_in_r²SCAN_eV": 0.87, "gap_between_the_same_states_with_bare_exchange_eV": 7.5, "band_gap_with_spin_orbit_eV": 1.8, "least_direct_gap_with_spin_orbit_eV": 1.8}, "structure": {"cell": {"a": 5.803, "b": 6.92, "c": 5.347}, "sites": [["Cd", "4a", 0.0711, 0.1448, 0], ["Ga", "4a", 0.0909, 0.6051, 0.0097], ["O", "4a", 0.0479, 0.1516, 0.4268], ["N", "4a", 0.1042, 0.5937, 0.3694]], "relaxed_in": "r²SCAN", "starting_structure": "a calculated one from the Open Quantum Materials Database"}, "ground_state": {"method": "r²SCAN", "program": "dft", "energy_above_hull_meV_per_atom": 51, "band_gap_eV": 0.87, "magnetic_order": "none"}, "notes_on_the_results": {"notes": ["On 128 k-points, with the screening and the empty bands cut off at 100 eV, G₀W₀'s gap is an unconverged 1.48 eV. Extrapolating the mesh, from 64 and 128 points, changes that by +0.03 eV. Extrapolating the basis, by runs with harder PAW files and cutoffs of up to 260 eV on a coarser mesh, and by a remainder that is fitted to higher cutoffs in small cells, changes it by +0.29 eV. The numerical error is about ±0.07 eV, mostly from the basis.", "Spin–orbit coupling changes r²SCAN's gap by under 0.02 eV."]}, "run_times": {"this_property": ["G₀W₀@r²SCAN quasiparticle energies with their ground state, 2 runs (16 atoms, 576 bands, 100 eV screening cutoff): 31 s (32 k-points) and 92 s (64 k-points) on 16 vCPUs.", "G₀W₀@r²SCAN quasiparticle energies with their ground state, 4 runs (16 atoms, 2 k-points): from 7 s (576 bands, 100 eV screening cutoff) to 55 s (2,148 bands, 260 eV screening cutoff) on 4 vCPUs (AMD EPYC), summing to 96 s.", "G₀W₀@r²SCAN quasiparticle energies with their ground state (16 atoms, 128 k-points, 576 bands, 100 eV screening cutoff): 2.5 min on 60 vCPUs (Intel Xeon).", "r²SCAN single point with band energies, 3 runs (16 atoms, 120 k-points): from 15 s (bands at 1 k-point) to 20 s (bands at 13 k-points) on 4 vCPUs (AMD EPYC), summing to 51 s.", "r²SCAN+SOC single point with band energies (16 atoms, 72 k-points, with a search for the band edges over many further k-points): 15 s on 16 vCPUs (AMD EPYC).", "Together these used 3.3 vCPU-hours."]}}